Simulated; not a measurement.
{"formula": "Ag2HgGeS4", "space_group": "Pc", "property": "point defect", "of": {"defect": "Li on Hg's site"}, "method": {"name": "HSE06 supercell at one k-point, with the atoms held where r²SCAN left them after a search in PBEsol, and corrected for its size", "program": "VASP 6.6.1, with our DFT code for the band gap and the permittivities, and pydefect 0.10.1 for the correction", "known_error": "Only two deep acceptors' levels were checked, which were 0.06 and 0.13 eV deeper than measured."}, "notes": ["Charges from +1 to −1 were calculated, in a supercell of 48 atoms whose images lie 9.6 Å apart. There, at one mean-value k-point, away from Γ, VASP relaxed seven defect structures with PBEsol, and then, with r²SCAN, the best at each charge that the defect held. A relaxation stops, often at its first step in the second functional, once it is predicted to gain under 4 meV more in the first or 8 meV in the second, and that gain is counted. One that runs out of steps may have up to 50 meV left. The size correction (after Kumagai and Oba) uses a static permittivity of 12.0 to 13.4 by axis.", "The remaining notes are on the crystal's structure and ground state.", "r²SCAN puts Cu's and Ag's filled d levels too high, so such a compound's gap is typically 0.6 to 1.1 eV too narrow, and can close."], "caution": "Some of these results are doubtful; see the notes after them.", "structure": {"cell": {"a": 6.661, "b": 6.928, "c": 10.405, "beta": 129.46}, "sites": [["Ag", "2a", 0, 0.1512, 0], ["Ag", "2a", 0.2283, 0.317, 0.7537], ["Hg", "2a", 0.7211, 0.3116, 0.2383], ["Ge", "2a", 0.491, 0.1822, 0.4975], ["S", "2a", 0.1596, 0.1835, 0.5001], ["S", "2a", 0.3676, 0.3322, 0.267], ["S", "2a", 0.6081, 0.1179, 0.9922], ["S", "2a", 0.8278, 0.3295, 0.7285]], "relaxed_in": "r²SCAN", "starting_structure": "a calculated one from the Materials Project"}, "values": {"host_band_gap_eV": 1.54, "stable_charges": null, "transition_levels": [{"charges": "+1/-1", "above_valence_band_eV": null, "below_conduction_band_eV": null}]}, "ground_state": {"method": "r²SCAN", "program": "our DFT code", "energy_above_hull_meV_per_atom": 0, "magnetic_order": "none"}, "notes_on_the_results": {"notes": ["VASP then ran HSE06 on three of the defect's structures and on the perfect cell, with the atoms held. Those are the states that were stable in r²SCAN or might become so, and the hybrid hasn't tested any other charge. The valence-band top is the perfect cell's highest level, moved by r²SCAN's step from its k-point to the true top, and the gap of 1.5 eV is HSE06's by our DFT code. These values leave out spin–orbit coupling, which narrows the ground state's gap by 0.02 eV.", "The study in r²SCAN has these doubts. At a charge of +1, but for the move of the valence-band top to HSE06's, holes are bound hardly more deeply than in the perfect crystal, if at all, and may lie on the host. So that charge isn't counted. Whether a charge more positive than −1 is stable isn't known, since that turns on an energy that this method can't give. The hybrid ran only on its structures, so a level beside a charge of +1 isn't settled here either.", "As the Fermi level rises through the gap, the defect's charge seems to go from +1 to −1. (+1/−1) isn't settled, and came out 0.16 eV above the valence-band top and 1.38 eV below the conduction-band bottom. It takes more than one electron at once (negative U), and there the charge 0 lies 0.10 eV higher by a hydrogen-like estimate.", "Counting from the valence-band top, the study from r²SCAN's energies, in the same gap, has (+1/−1) at 0.09 eV. Not all of that study's levels are settled.", "At a charge of −1, it has 4 S at 2.43 to 2.49 Å, where Hg had 4 S at 2.54 to 2.61 Å. At a charge of +1, it has 4 S at 2.42 to 2.58 Å, where Hg had 4 S at 2.54 to 2.61 Å, and 2 S atoms have moved 0.8 to 0.9 Å off their sites.", "Places off the site weren't searched at a charge of −1, and so small an ion may lie lower at one. This Li has no valence electron left to give once the defect's charge is −1, so at +1 the further holes are on the host's atoms, some of which may have formed a new bond. Only the nearest neighbours are listed, so longer bonds may be left out."]}, "run_times": {"this_property": ["Our DFT code, HSE06 single point with band energies (16 atoms, 54 k-points, bands at 1 k-point): 2.2 min on 32 vCPUs (AMD EPYC).", "Our DFT code, r²SCAN single point with band energies (16 atoms, 54 k-points, bands at 4 k-points): 20 s on 4 vCPUs (AMD EPYC 9R45).", "Our DFT code, r²SCAN DFPT Γ-point phonons, permittivity and Born charges with their ground state (16 atoms, 72 k-points, 294-point k-mesh for the density and further k-points of its own for the field's response): 9.4 min on 16 vCPUs (Intel Xeon).", "pydefect, finite-size charge corrections, 8 runs: 2 s each on 4 vCPUs (AMD EPYC), summing to 16 s.", "Its runs, timed or not, include those on the perfect crystal, and the semilocal search for the defect's structures."]}}